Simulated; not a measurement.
{"formula": "V2Ru3Ir", "space_group": "P2/m", "property": "electric field gradients and quadrupole couplings", "method": {"name": "r²SCAN", "program": "dft", "known_error": "These runs use's own PAW data, which differ from the ground state's."}, "notes": ["The gradients are for atoms at rest. Vzz is the tensor's principal value of largest size. A coupling is the size of eQVzz/h, for the isotope's tabulated quadrupole moment Q (Stone, IAEA, INDC(NDS)-0833, 2021). A site's number counts its element's sites in the structure's order.", "Spin–orbit coupling is left out, which can move the gradients at and beside Ir. In our tests it moved some heavy elements' by next to nothing, and Bi's in Bi₂Se₃ by over half."], "caution": "Some of these results are doubtful; see the notes after them.", "structure": {"cell": {"a": 4.524, "b": 2.807, "c": 6.47, "beta": 99.1}, "sites": [["V", "2m", 0.2257, 0, 0.321], ["Ru", "1b", 0, 0.5, 0], ["Ru", "2n", 0.2665, 0.5, 0.6476], ["Ir", "1d", 0.5, 0, 0]], "relaxed_in": "r²SCAN", "starting_structure": "a calculated one from the Alexandria database"}, "values": {"sites": {"V": {"Vzz_1e21_V_per_m2": 1.45, "asymmetry": 0.1, "isotope": "51V", "quadrupole_coupling_size_MHz": 1.83, "highest_NQR_line_MHz": 0.391}, "Ru1": {"Vzz_1e21_V_per_m2": -3.98, "asymmetry": 0.62, "isotope": "101Ru", "quadrupole_coupling_size_MHz": 44.2, "highest_NQR_line_MHz": 12.5}, "Ru2": {"Vzz_1e21_V_per_m2": -1.36, "asymmetry": 0.33, "isotope": "101Ru", "quadrupole_coupling_size_MHz": 15.1, "highest_NQR_line_MHz": 4.44}, "Ir": {"Vzz_1e21_V_per_m2": -11.3, "asymmetry": 0.12, "Vzz_axis": "at 48° to its shortest bond (to V)", "isotope": "191Ir", "quadrupole_coupling_size_MHz": 222, "highest_NQR_line_MHz": 111}}}, "ground_state": {"method": "r²SCAN", "program": "dft", "energy_above_hull_meV_per_atom": 85, "magnetic_order": "none"}, "notes_on_the_results": {"notes": ["By Löwdin's projections in the DFT code, Ir's d orbitals hold 7.86 electrons, and dxy + dx²−y² − (dxz + dyz)/2 − dz² is −0.03, with z along the axis of Vzz. These counts move charge from anions to cations, so they compare only between sites with like neighbours, and to about 0.03 electron. A positive imbalance makes Vzz more positive, but uneven p orbitals, which aren't counted, often outweigh it.", "The gradient at Ir is less sure than the known error says.", "At V, Ru1 and Ru2, a coarser mesh of k-points may change the gradient by up to a quarter, or by 0.04 × 10²¹ V/m² where it is small."]}, "run_times": {"this_property": ["r²SCAN single point with electric field gradients (6 atoms, 4,896 k-points): 41 s on 16 vCPUs (Intel Xeon).", "r²SCAN single point with electric field gradients on a coarser k-mesh as a check (6 atoms, 2,288 k-points): 1.8 min on 4 vCPUs (Intel Xeon).", "r²SCAN single point (6 atoms, 1,092 k-points): 66 s on 4 vCPUs (Intel Xeon).", "Together these used 22 vCPU-minutes."]}}